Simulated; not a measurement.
{"formula": "HfZnSi", "space_group": "Pnma", "property": "relaxed structure and formation energy", "method": {"name": "r²SCAN", "program": "dft", "known_error": "On alloys and other crystals with few anions or none in our tests, it missed measured formation enthalpies by 0.05 eV per atom and volumes by 1.5% on average. Its competing phases and elements may have used any of our builds. Put on one zero, their energies agreed within 0.13 meV per atom in nine of ten, but about one magnetic run in fifty ended in another state."}, "notes": ["A learned potential took the relaxation's first steps, and DFT finished it. No distortion of lower symmetry was looked for, except any that an order of spins or orbitals brings, so the crystal may be unstable against one.", "The values with spin–orbit coupling rest on a further run, with no atom moved. All the others leave it out.", "The hull is built from a list of measured and predicted phases of these elements, in the same method. Most of those were relaxed by a learned potential and then loosely by DFT, which in a few left the potential's cell as it was.", "In our tests the cohesive energies of 22 transition metals missed by 0.4 eV per atom on average, and a compound carries its elements' errors in proportion.", "The states at the Fermi level are averaged over about 0.1 eV.", "The formation energy is relative to hcp Hf, hcp Zn and diamond Si."], "values": {"formation_energy_eV_per_atom": -0.505, "energy_above_hull_meV_per_atom": 67, "cohesive_energy_eV_per_atom": 4.67, "band_gap_eV": 0.0, "states_at_fermi_level_per_eV_per_atom": 0.15, "unenhanced_sommerfeld_coefficient_mJ_per_K2_per_mol_of_atoms": 0.35, "density_g_per_cm3": 9.5, "volume_Å3_per_atom": 15.85, "magnetic_order": "none", "formation_energy_with_spin_orbit_eV_per_atom": -0.506, "band_gap_with_spin_orbit_eV": 0.0, "states_at_fermi_level_with_spin_orbit_per_eV_per_atom": 0.14, "dimensions_of_bonding": 3, "is_polar": false, "nearest_neighbours_Å": {"Zn–Si": 2.45, "Hf–Si": 2.74}, "neighbours": {"Hf": "5 Si (2 at 2.74, 1 at 2.80 and 2 at 2.85 Å), 6 Zn at 2.90 to 3.27 Å and 4 Hf (2 at 3.31 and 2 at 3.42 Å)", "Zn": "4 Si (2 at 2.45, 1 at 2.46 and 1 at 2.52 Å), 6 Hf at 2.90 to 3.27 Å and 2 Zn at 3.16 Å", "Si": "4 Zn (2 at 2.45, 1 at 2.46 and 1 at 2.52 Å) and 5 Hf (2 at 2.74, 1 at 2.80 and 2 at 2.85 Å)"}, "shortest_distances_of_other_pairs_Å": {"Si–Si": 3.84}, "lowest_mixture_of_other_formulas": [{"formula": "HfSi", "space_group": "Pnma", "share_of_atoms": 0.667, "formation_energy_eV_per_atom": -0.857, "structure_is_from": "the Materials Project"}, {"formula": "Zn", "share_of_atoms": 0.333}], "energy_above_that_mixture_meV_per_atom": 67}, "structure": {"cell": {"a": 6.435, "b": 3.848, "c": 7.68}, "sites": [["Hf", "4c", 0.0133, 0.25, 0.1748], ["Zn", "4c", 0.1701, 0.25, 0.5798], ["Si", "4c", 0.2802, 0.25, 0.8869]], "relaxed_in": "r²SCAN", "before_relaxation": {"source": "a calculated one from the Alexandria database", "space_group": "Pnma", "cell": {"a": 6.467, "b": 3.854, "c": 7.8}, "sites": [["Hf", "4c", 0.0166, 0.25, 0.1739], ["Zn", "4c", 0.1654, 0.25, 0.5767], ["Si", "4c", 0.2758, 0.25, 0.883]]}}, "notes_on_the_results": {"notes": ["Another structure of this formula, one built by analogy with a form of HfBeSi, in space group P6_3/mmc, lies 78 meV per atom above the crystal.", "No lower state came from starting with parallel spins.", "It has no gap, as the valence and conduction bands overlap, by at least 0.59 eV.", "With spin–orbit coupling it has no gap, as the valence and conduction bands overlap by at least 0.44 eV. Without it there is none, as they overlap by at least 0.59 eV. The two overlaps come from different k-points, so a change in them needn't all be the coupling's."]}, "run_times": {"relaxation_and_ground_state": ["The learned potential PET-MAD, first guess at the structure, which DFT may not use (12 atoms): 12 s on 4 vCPUs (AMD EPYC).", "r²SCAN single point, 4 runs (12 atoms): from 25 s (168 k-points, light settings) to 44 s (168 k-points, spin-polarised, light settings) on 4 vCPUs (Intel Xeon), summing to 2.3 min.", "r²SCAN single point (12 atoms, 480 k-points): 13 s on 16 vCPUs (Intel Xeon).", "r²SCAN relaxation (12 atoms, 200 k-points, 7 steps): 22 s on 16 vCPUs (Intel Xeon).", "r²SCAN single point with band energies, 3 runs (12 atoms, 240 k-points): from 10 s (bands at 204 k-points) to 32 s (bands at 649 k-points) on 16 vCPUs, summing to 67 s.", "r²SCAN single point with band energies (12 atoms, 240 k-points, bands at 27 k-points): 33 s on 4 vCPUs (Intel Xeon).", "r²SCAN single point with density of states (12 atoms, 108 k-points, 864-point k-mesh for the density of states): 9 s on 16 vCPUs (Intel Xeon).", "r²SCAN+SOC single point with density of states (12 atoms, 108 k-points, 864-point k-mesh for the density of states): 18 s on 16 vCPUs (AMD EPYC).", "r²SCAN+SOC single point with band energies (12 atoms, 108 k-points, bands at 16 k-points): 28 s on 16 vCPUs (Intel Xeon).", "Together these used 54 vCPU-minutes."]}}